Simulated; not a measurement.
{"material": "amorphous Zr₃₆Ti₂₇Hf₂₂Y₁₅ oxide", "nominal_atomic_percent": {"Hf": 7.52, "O": 65.81, "Ti": 9.23, "Y": 5.13, "Zr": 12.31}, "how_its_cells_were_made": "The learned potential PET-MAD-S 1.6 cooled 6 melts of about 99 atoms (starting temperature 3900 to 4400 K) at 86 to 96 K/ps, with its pressure corrected to DFT's, to 45% of their starting temperature, and then to 300 K in a few ps. VASP, in r²SCAN+rVV10 without spin, then relaxed each glass's atoms and volume at 0 K. Springs kept the hot anions from pairing. So fast a quench leaves more disorder than a real glass has, and the composition may really crystallise or unmix.", "cell": "Number 2 of 6. One cell's values scatter about the glass's.", "atoms_in_the_cell": {"Hf": 8, "O": 64, "Ti": 9, "Y": 4, "Zr": 12}, "structure": {"method": "A learned potential's quench, last relaxed in r²SCAN+rVV10 by our DFT code.", "cubic_cell_side_angstrom": 10.624, "positions_angstrom": {"Hf": [[0.34, 8.72, 9.54], [5.69, 2.27, 9.16], [10.46, 5.63, 5.38], [2.44, 5.55, 3.37], [7.78, 5.34, 8.85], [3.6, 10.15, 10.21], [9.93, 2.58, 3.57], [9.46, 6.4, 1.77]], "O": [[5.13, 0.83, 0.02], [1.24, 7.58, 8.06], [6.01, 5.69, 8.03], [9.86, 2.75, 10.1], [8.67, 6.23, 6.3], [0.77, 4.24, 4.02], [0.13, 5.47, 0.44], [1.83, 9.31, 0.04], [2.68, 7.79, 4.1], [3.53, 6.2, 9.81], [0.87, 6.7, 2.63], [3.28, 1.51, 5.33], [8.72, 3.92, 7.89], [10.31, 10.6, 10.42], [4.25, 9.15, 1.2], [3.77, 6.71, 7.09], [8.16, 5.61, 0.23], [9.03, 3.89, 5.06], [2.05, 10.01, 6.54], [0.83, 2.36, 1.95], [6.3, 3.71, 5.09], [1.38, 3.77, 9.52], [4.26, 9.29, 5.48], [2.28, 4.4, 1.55], [7.76, 9.8, 10.16], [9.81, 8.77, 2.91], [10.05, 9.63, 8.02], [5.33, 8.05, 3.42], [6.91, 3.7, 9.8], [5.78, 3.18, 7.4], [6.89, 10.29, 2.46], [0.43, 4.48, 7.08], [2.3, 1.2, 10.42], [7.74, 7.7, 1.69], [5.53, 5.01, 0.79], [3.84, 6.23, 2.1], [3.24, 3.95, 7.38], [7.53, 1.77, 0.67], [3.95, 9.13, 8.58], [8.18, 1.59, 4.24], [5.97, 2.71, 2.43], [9.29, 3.94, 2.0], [5.86, 6.27, 5.34], [1.92, 5.86, 5.53], [9.31, 10.22, 5.6], [4.49, 0.72, 2.98], [1.76, 9.84, 2.82], [7.11, 1.12, 8.38], [9.81, 0.69, 2.56], [0.34, 7.87, 5.36], [9.84, 7.88, 0.29], [6.28, 8.34, 7.15], [0.39, 1.73, 5.08], [7.47, 8.6, 4.81], [6.05, 7.52, 10.36], [3.71, 4.05, 4.47], [3.96, 1.18, 8.23], [9.52, 1.58, 7.72], [9.28, 6.17, 3.78], [6.99, 5.42, 2.73], [4.0, 3.35, 9.95], [1.33, 1.98, 7.68], [8.41, 7.31, 8.8], [5.66, 1.0, 5.73]], "Ti": [[4.07, 0.35, 6.43], [3.75, 4.97, 0.5], [6.04, 0.96, 1.65], [0.49, 3.78, 0.69], [10.37, 3.15, 8.31], [2.64, 2.38, 9.05], [7.92, 8.1, 10.48], [0.77, 8.29, 3.53], [5.84, 8.12, 5.31]], "Y": [[2.05, 5.58, 8.27], [8.6, 8.39, 6.8], [7.66, 2.25, 6.37], [1.91, 3.24, 5.71]], "Zr": [[0.25, 0.36, 6.62], [4.91, 4.75, 6.52], [3.82, 9.38, 3.11], [7.6, 5.33, 4.65], [0.82, 0.41, 1.38], [7.32, 3.88, 1.19], [2.37, 7.99, 6.19], [4.95, 2.35, 4.22], [5.06, 7.47, 8.58], [8.65, 0.96, 9.72], [5.83, 6.88, 1.77], [8.49, 10.22, 3.69]]}}, "density": {"method": "The volume that VASP's r²SCAN+rVV10 gave after the learned potential's quench.", "known_error": "It was 4% from the measured density (root mean square) in 45 oxide glasses and dense films.", "g_per_cm3": 6.0}, "thermal_conductivity": {"method": "Calculated by the harmonic theory of Allen and Feldman, in r²SCAN+rVV10 without spin, by our plane-wave PAW DFT code. That relaxed the cell's atoms again at its volume, to 0.003 eV/Å, and found its force constants by perturbation theory, at 500 eV and Γ. They were interpolated to 4×4×4 wavevectors, with the long-ranged forces of the Born charges. A mode's diffusivity sums its couplings to the others by the heat flux, and we gave that sum's delta function a Gaussian's standard deviation of 1.2 meV, which is four spacings of the lower half of the modes. The modes have Bose–Einstein statistics, and the structure is frozen at every temperature. Anharmonicity, the long free paths of sound waves, any electrons' heat and a film's interfaces are left out.", "known_error": "It usually reads low, and it failed its check on films. For about 55 bulk oxide glasses at room temperature, it gave a median 0.8 of the measured value, and 0.65 to 1.1 for eight in ten. About a quarter of those were measured as diffusivities, which we multiplied by our own heat capacities. For 19 oxide and nitride films the median was 0.8 too, but that range was 0.5 to 1.6, and it predicted the changes between one laboratory's films no better than assuming none. In–Zn and In–Ga–Zn oxides read 0.45 to 0.75, and no oxide of Hf or Zr could be checked. Other temperatures are nearly unchecked, and the cold values can be much lower still, as Si₃N₄'s was at 100 K.", "at_300_k_w_per_m_k": 0.936, "along_x_y_and_z_at_300_k_w_per_m_k": [0.982, 0.919, 0.906], "by_temperature_w_per_m_k": {"100 K": 0.436, "150 K": 0.626, "200 K": 0.765, "250 K": 0.865, "300 K": 0.936, "400 K": 1.02, "500 K": 1.07, "600 K": 1.1}}, "dielectric_response": {"method": "Perturbation theory in r²SCAN+rVV10 by our DFT code, on a shifted 2×2×2 mesh, with the ions' part from the harmonic modes at Γ. One soft mode can dominate that part in a cell.", "known_error": "These weren't themselves checked against measurements. In 356 oxide cells both constants were a median 2% above those of a method in VASP, whose static constant erred by about 25% against measured oxides. That one was 1.6 to 1.8 times too high for five of nine films with much La or Zr, and only 0.4 to 0.6 of the four highest measured constants, those of Nb₂O₅, SrTa₂O₆, LaLuO₃ and a bismuth borate.", "electronic_dielectric_constant": 4.65, "static_dielectric_constant": 21.8, "mean_born_charges_e": {"Hf": 5.1, "O": -2.54, "Ti": 4.68, "Y": 3.85, "Zr": 5.34}}, "run_times": ["r²SCAN+rVV10 relaxation, perturbation theory with a field and Allen–Feldman sums in our DFT code (97 atoms): 561 s on 16 vCPUs (AMD EPYC)."]}